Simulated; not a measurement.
{"formula": "BaEuCu2S2F2", "space_group": "P4mm", "property": "refractive index and optical absorption", "method": {"name": "r²SCAN by independent particles, moved to HSE06's gap, without excitons, local fields, phonons or spin–orbit coupling", "program": "dft", "known_error": "We have no test on magnets, and in our tests on 54 other crystals with direct gaps over 1.2 eV, it missed the refractive index measured below the gap by 3% on average."}, "notes": ["The onsets share the error of HSE06's gap. In our tests on three rock-salt chalcogenides of divalent europium, HSE06's gap was 1 to 1.5 eV narrower than the measured one, and we have no test on its other compounds.", "The remaining notes are on the crystal's structure and ground state.", "r²SCAN can make the volume of a compound of divalent Eu 5% too small.", "r²SCAN puts europium's filled 4f states too high, so the real gap may be much wider than r²SCAN's.", "r²SCAN can choose the wrong magnetic order, or give one to a crystal that really has none."], "caution": "Some of these results are doubtful; see the notes after them.", "values": {"refractive_index_at_long_wavelengths": 2.24, "electronic_permittivity": 5.01, "refractive_index_at_589_nm": 2.36, "refractive_index_at_589_nm_by_polarisation": {"across c": 2.42, "along c": 2.25}, "birefringence_at_long_wavelengths": 0.12, "birefringence_at_589_nm": 0.17, "abbe_number": null, "onset_of_direct_absorption_at_1_per_μm_eV": 2.45, "onset_above_band_gap_eV": 0.16, "onset_of_direct_absorption_at_10_per_μm_eV": 3.2, "direct_absorption_at_589_nm_per_μm": 0, "efficiency_of_an_ideal_solar_cell_0.5_μm_thick_by_direct_absorption_percent": 12.2}, "structure": {"cell": {"a": 3.995, "c": 8.841}, "sites": [["Ba", "1a", 0, 0, 0], ["Eu", "1b", 0.5, 0.5, 0.3542], ["Cu", "2c", 0.5, 0, 0.663], ["S", "1a", 0, 0, 0.5125], ["S", "1b", 0.5, 0.5, 0.8183], ["F", "2c", 0.5, 0, 0.1904]], "relaxed_in": "r²SCAN", "starting_structure": "a calculated one from the Open Quantum Materials Database"}, "ground_state": {"method": "r²SCAN", "program": "dft", "energy_above_hull_meV_per_atom": 47, "magnetic_order": "ferromagnetic", "kind_of_order_is_decided_in_this_method": false}, "notes_on_the_results": {"notes": ["Every transition is moved up by 1.78 eV, which makes the least direct gap 2.32 eV, as in HSE06. The band gap in HSE06 is 2.28 eV, and without phonons nothing is absorbed between the two.", "The transition across r²SCAN's least direct gap, at Γ, is weak: its Kane energy 2|p|²/m is 0.03 eV, as a mean over polarisations (0.05 across c and 0.00 along c). Several states lie at each end, and the Kane energy is summed over those at one end. The first transition at that point whose mean Kane energy is 1 eV or more lies 1.49 eV higher.", "Some polarisation reaches 1 per μm at 2.37 eV, and at 2.91 eV all of them do, a spread of 0.54 eV. By axis, it is first reached at 2.37 eV across c and 2.91 eV along c.", "Up to 9 eV, the mean ε₂, smoothed by 0.1 eV, has peaks of 2.3 at 3.4 eV, 5.5 at 5.6 eV and 5.1 at 6.9 eV.", "The mean index rises by 0.1247 from 656 to 486 nm, for an Abbe number of 10.9, which doesn't count, since the crystal absorbs at or near those wavelengths.", "Sunlight (AM1.5G) offers 9.2 mA/cm² above the band gap of 2.28 eV, of which a film 500 nm thick on a mirror, with no reflection at its front, absorbs 6.7. With only the radiative loss of a perfect absorber with that gap, a film's efficiency would be 12.2%. That is as uncertain as the absorption near the edge.", "The shift exceeds the gap that it corrects, so the strength of the absorption near the edge is uncertain. Where that absorption is strong, the index is uncertain too, even at long wavelengths. In a magnet one shift for all transitions is crude, and those within an ion's own shell, which colour many such crystals, are missing. r²SCAN misplaces the f levels of Eu, so the transitions from or to them are unreliable.", "The remaining notes are on the crystal's structure and ground state.", "The magnetic order is undecided, since the lowest states are too close to rank with confidence."]}, "run_times": {"this_property": ["HSE06 single point with band energies (8 atoms, 64 k-points, bands at 1 k-point, spin-polarised): 26 s on 16 vCPUs (Intel Xeon).", "r²SCAN single point with independent-particle optics (8 atoms, 392 k-points, 196-point k-mesh for the optics, 95 bands, k·p interpolation between the k-points, spin-polarised): 2.3 min on 4 vCPUs (Intel Xeon).", "r²SCAN single point with independent-particle optics (8 atoms, 392 k-points, 1 k-point for the optics, 29 empty bands, spin-polarised): 5.5 min on 4 vCPUs (Intel Xeon).", "Together these used 38 vCPU-minutes."]}}